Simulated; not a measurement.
{"formula": "Ag2Au", "space_group": "C2/m", "property": "plasma frequency and Fermi velocity", "method": {"name": "r²SCAN", "program": "The DFT code and BoltzTraP2 26.3.1", "known_error": "In our tests on 28 metals, its plasma frequencies missed the measured ones by 13% in the median and were mostly too high, most of all in the magnets Fe and FeSn, at 1.7 and 2.6 times the measured."}, "notes": ["BoltzTraP2 interpolated the bands from 12178 irreducible k-points. The sums over the Fermi surface are at 300 K, without spin–orbit coupling. The plasma frequency is Drude's, unscreened. All electrons are taken to have one mean free path λ, which isn't calculated. Correlations that make electrons heavier are left out."], "values": {"plasma_frequency_eV": 7.93, "rms_fermi_velocity_1e5_m_per_s": 12.5, "resistivity_times_mean_free_path_1e-16_ohm_m2": 10.1, "lowest_plasma_frequency_eV": 7.61, "highest_plasma_frequency_eV": 8.39, "resistivity_times_mean_free_path_along_best_axis_1e-16_ohm_m2": 8.65, "resistivity_times_mean_free_path_along_worst_axis_1e-16_ohm_m2": 11.1}, "structure": {"cell": {"a": 10.831, "b": 2.881, "c": 6.95, "beta": 105.74}, "sites": [["Ag", "4i", 0.0274, 0, 0.3063], ["Ag", "4i", 0.363, 0, 0.9742], ["Au", "4i", 0.3041, 0, 0.357]], "relaxed_in": "r²SCAN", "starting_structure": "a calculated one from the Alexandria database"}, "ground_state": {"method": "r²SCAN", "program": "dft", "energy_above_hull_meV_per_atom": 19, "magnetic_order": "none"}, "notes_on_the_results": {"notes": ["The plasma frequency is 8.39 eV along b, 7.76 at 19° from c and 7.61 at 19° from the normal to the bc plane, with a root mean square of 7.93. On their own k-mesh, these sums have 0.27 states per eV and atom at the Fermi level.", "The resistivity times λ is 8.65 × 10⁻¹⁶ Ω m² along b, 10.9 at 3° from c and 11.1 at 3° from the normal to the bc plane, with a harmonic mean of 10.1.", "The remaining notes are on the crystal's structure and ground state.", "Another structure of this formula, one from Alexandria in space group Immm, lies 18 meV per atom below the crystal."]}, "run_times": {"this_property": ["r²SCAN single point with band energies, 23 runs (6 atoms, 480 k-points): from 6 s (bands at 614 k-points) to 40 s (bands at 320 k-points) on 16 vCPUs, summing to 6.0 min.", "BoltzTraP2, band interpolation and Boltzmann transport, 3 runs (6 atoms, 6 bands): from 7 s (209 irreducible k-points) to 16 s (1,671 irreducible k-points) on 4 vCPUs (AMD EPYC), summing to 31 s.", "BoltzTraP2, band interpolation and Boltzmann transport, 2 runs (6 atoms, 6 bands): 47 s (4,106 irreducible k-points) and 7.8 min (12,178 irreducible k-points) on 32 vCPUs.", "Together these used 6.2 vCPU-hours."]}}